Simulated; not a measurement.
{"formula": "Y2Pt4Ga3Si", "space_group": "P-4m2", "property": "optical response and colour of a metal", "method": {"name": "r²SCAN", "program": "dft", "known_error": "In our tests on 21 metals, its reflectance near 633 nm missed the measured one by 4 percentage points in the median, but by 19 to 28 in copper, TiN and AuAl₂, and in an earlier test by 38 in VN."}, "notes": ["The spectrum is that of independent particles, without local fields or spin–orbit coupling. The free electrons' damping isn't calculated, but taken as 0.1 eV. The transitions between bands are smeared by 0.1 eV, and their lifetimes, which would smooth peaks and dips, are left out.", "A reflectance is a flat surface's at normal incidence, and the colour is that of its mirror reflection in daylight. They and ε are means over polarisations. The film is free-standing and has that mean ε, and the sunlight is AM1.5G. The sphere is far smaller than the wavelength, and a value for a range is a mean over photon energy.", "The lowest plasmon is taken as the first energy at which ε₁ rises through zero with an ε₂ under 2, or under 5 if that zero is sharp. The strongest peak of energy loss can lie far higher. Over 8 eV ε₁ often grazes zero, so the plasmon can be many eV wide, and another zero could have counted. Its energy hasn't been tested against measurement."], "structure": {"cell": {"a": 4.144, "c": 10.465}, "sites": [["Y", "2g", 0, 0.5, 0.2584], ["Pt", "1a", 0, 0, 0], ["Pt", "1b", 0.5, 0.5, 0], ["Pt", "2g", 0, 0.5, 0.6286], ["Ga", "1c", 0.5, 0.5, 0.5], ["Ga", "2g", 0, 0.5, 0.8625], ["Si", "1d", 0, 0, 0.5]], "relaxed_in": "r²SCAN", "starting_structure": "a calculated one from the Alexandria database"}, "values": {"unscreened_plasma_energy_of_free_electrons_eV": 3.92, "least_unscreened_plasma_energy_over_polarisations_eV": 2.1, "polarisation_of_plasmon_and_onset": "across c", "lowest_plasmon_eV": 15.94, "interband_onset_eV": null, "reflectance_percent": {"450 nm": 46, "550 nm": 49, "633 nm": 61, "650 nm": 61}, "permittivity_at_633_nm": {"ε1": -7.0, "ε2": 15}, "interband_ε2": {"0.5 eV": 80, "0.75 eV": 60, "1 eV": 45, "1.25 eV": 35, "1.5 eV": 23, "2 eV": 14, "3 eV": 9.6, "5 eV": 8.1}, "plasmonic_quality_−ε1/ε2_at_633_nm": 0.48, "colour_CIELAB": {"L*": 77, "a*": 6, "b*": 7, "C*": 9}, "sunlight_absorbed_by_an_opaque_piece_percent": 39, "daylight_through_a_10_nm_film_percent": 35, "width_of_hyperbolic_range_eV": 0.0, "absorption_of_a_small_sphere_in_water_um2_per_um3": {"400 to 700 nm": 22, "700 to 1350 nm": 5.2}, "mean_interband_ε2_from_800_to_2500_nm": 46}, "ground_state": {"method": "r²SCAN", "program": "dft", "energy_above_hull_meV_per_atom": 33, "magnetic_order": "none"}, "notes_on_the_results": {"notes": ["The free electrons' plasma energy is 3.92 eV (4.6 across c and 2.1 along c). The plasmon is given for light polarised across c, where the crystal conducts best. That polarisation's ε₁ first rises through zero at 2.25 eV, but with an ε₂ of 11 that is too damped to count as a plasmon. The lowest zero that is sharp, or has little loss, is the plasmon at 15.94 eV.", "Up to 8 eV, the mean ε₂ of the transitions between bands has local peaks of 87 at 0.4 eV and 10 at 4.2 eV. For light polarised across c, the ε₂ of the transitions between bands is already over 1 at 0.3 eV, the lowest energy that is looked at, so no onset is given. A clear window, in which it stays under 1 just above the plasmon, is looked for only where the plasmon lies under 5 eV.", "At 633 nm, by axis, ε is −4.5 + 16i across c and −12 + 13i along c. Depending on the polarisation, it reflects 56% across c and 70% along c, a contrast of 13 points by the unrounded values.", "The absorption of a small sphere of it in water has no strong, clear peak between 0.5 and 5 eV, but rises to 58 μm² per μm³ by 5 eV. The sphere's plasmon needs ε₁ near −3.5 and a small ε₂.", "From 5.19 eV to 6.49 eV, ε₁ is negative for one polarisation and positive for another, and that is the widest of several such stretches. But to count as hyperbolic it has to be larger in size than ε₂ in both, and no such range is 0.05 eV wide. Within that stretch it comes nearest at 5.88 eV, where ε is 1.1 + 6.5i across c and −2.0 + 6.1i along c."]}, "run_times": {"this_property": ["r²SCAN single point with independent-particle optics (10 atoms, 384 k-points, 192-point k-mesh for the optics, 154 bands, k·p interpolation between the k-points): 77 s on 4 vCPUs (AMD EPYC)."]}}